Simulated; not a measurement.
{"material": "amorphous Ge₄₈Ag₁₃Te₂₆Se₁₃", "family": "infrared chalcogenide glasses", "design": {"base": "Ge", "second": "Se", "second_percent": 13, "third": "Te", "third_percent": 26, "fourth": "Ag", "fourth_percent": 13}, "nominal_atomic_percent": {"Ag": 13.0, "Ge": 48.0, "Se": 13.0, "Te": 26.0}, "method": "One cell of this glass, which learned potentials quenched from the melt and DFT then relaxed. One cell's values scatter about the glass's. The melts were cooled under a load, which was chosen to bring six trial glasses near their measured densities. So fast a quench leaves more disorder than a real glass has, and the composition may really crystallise or unmix. VASP then calculated the cells in r²SCAN+rVV10 at one k-point, without spin. A cell counts as relaxed if no force is over 0.15 eV/Å. A learned potential proposes how the ions follow a strain or a field, and directions in which it slides are pinned. That can leave one cell's modulus a fifth too high. The moduli are Voigt's averages, an upper bound. Neighbours are counted within 0.4 Å of the sum of their covalent radii but not across four-membered rings, and their means are over the atoms. The mean bond length averages each kind of bond's median. The formation energy is from the elements' crystals and molecules, whose runs had their own cutoff and k-meshes, with no correction. The electrons' responses are plain r²SCAN's. The spectrum is of independent electrons on a finer mesh, with the empty bands raised by HSE06's shift. Tauc's line is fitted where α is 100,000 to 400,000 per cm. The index is at 1550 nm, from that spectrum alone. The index leaves out the defects' absorption, below the Tauc gap or under 0.25 eV in r²SCAN. A nearly gapless cell's index can be a fifth from the others'.", "check_against_measurements": {"summary": "Against measurements on chalcogenide films and glasses, this method's mean error, and its root-mean-square error in a change, were: density 3% low and 4% (32 cases, and 1 with no value); Young's modulus 14% low and 20% (32 cases); index 7% high and 11% (18 cases); dielectric constant κ 4% high and 24% (8 cases, and 2 with no value); Tauc gap 22% low and 29% (27 cases). Over amorphous materials of all sorts, they were 1% high and 2% for 50 bond lengths, and 1% high and 13% for 53 coordination numbers. Between like materials the Tauc gap did no better than predicting no change. There were too few cases to judge dielectric constant κ. No formation energy or thermal conductivity was compared.", "properties": {"density": {"bar": "met", "least_change_taken_as_resolved": "10%"}, "Young's modulus": {"bar": "missed, with an error in a change of 20%, against a bar of 13% and 44% for predicting no change", "least_change_taken_as_resolved": "22%"}, "refractive index": {"bar": "missed, with an error in a change of 11%, against a bar of 3.5% and 22% for predicting no change", "least_change_taken_as_resolved": "13%"}, "mean bond length": {"bar": "missed, with an error in a change of 2.7% among films, against a bar of 2% and 22% for predicting no change", "least_change_taken_as_resolved": "4%"}, "mean coordination number": {"bar": "missed, with an error in a change of 13% (15% among films), against a bar of 10% and 69% for predicting no change", "least_change_taken_as_resolved": "17%"}}, "failed": {"Tauc gap, between like materials": "an error in a change of 29%, against a bar of 9% and 24% for predicting no change"}}, "atoms_in_the_cell": {"Ag": 14, "Ge": 50, "Se": 13, "Te": 27}, "density_g_per_cm3": 5.87, "youngs_modulus_gpa": 40.904, "mean_coordination": 3.731, "mean_bond_length_angstrom": 2.658, "formation_energy_ev_per_atom": 0.049, "refractive_index": 4.63, "bulk_modulus_gpa": 33.665, "shear_modulus_gpa": 15.763, "hse06_gap_between_levels_at_gamma_ev": 0.367, "failures": ["It gave no response to a field. Its gap in r²SCAN is under 0.25 eV, which is too narrow for a finite field."], "structure_from_the_learned_potential": {"cubic_cell_side_angstrom": 13.855, "positions_angstrom": {"Ag": [[5.447, 13.08, 7.011], [12.224, 8.927, 7.424], [3.657, 4.81, 0.362], [7.723, 9.5, 10.262], [11.746, 11.215, 10.958], [7.624, 11.709, 8.373], [6.494, 7.222, 11.411], [13.366, 8.957, 12.068], [5.409, 10.218, 7.275], [10.114, 9.748, 8.897], [10.603, 0.581, 10.261], [12.85, 11.973, 4.952], [1.295, 13.75, 1.6], [13.343, 11.851, 0.365]], "Ge": [[8.912, 1.869, 6.484], [10.602, 13.707, 5.956], [0.767, 0.682, 10.47], [3.521, 2.649, 12.549], [11.151, 7.376, 9.392], [0.015, 10.452, 9.785], [5.841, 9.969, 3.993], [8.602, 8.495, 1.706], [4.259, 8.407, 5.639], [12.555, 1.086, 6.979], [3.775, 11.362, 3.53], [6.529, 2.011, 12.378], [3.124, 3.907, 2.882], [6.24, 2.322, 1.07], [5.058, 3.088, 7.012], [2.646, 2.525, 6.17], [12.28, 2.322, 0.04], [6.386, 3.68, 10.43], [9.574, 5.51, 9.027], [0.461, 13.64, 8.148], [11.824, 4.35, 12.54], [0.245, 9.874, 3.812], [5.291, 0.278, 2.203], [8.142, 4.779, 3.315], [6.483, 5.157, 7.098], [13.413, 6.349, 9.516], [7.267, 6.48, 9.067], [5.717, 4.316, 2.68], [1.004, 8.256, 9.09], [7.455, 7.116, 13.801], [0.875, 4.02, 1.571], [6.678, 0.228, 9.22], [10.048, 12.3, 2.134], [3.779, 8.207, 12.563], [0.068, 4.908, 11.505], [1.862, 12.487, 4.995], [10.019, 1.304, 0.322], [8.509, 4.296, 5.782], [1.922, 8.244, 6.75], [10.559, 9.9, 2.333], [2.179, 11.322, 10.618], [13.596, 11.342, 7.422], [1.579, 3.005, 10.934], [13.662, 4.728, 7.677], [11.429, 5.856, 0.722], [9.571, 4.49, 11.561], [10.575, 7.176, 4.366], [7.591, 12.846, 2.878], [13.626, 4.714, 5.053], [4.243, 10.462, 9.562]], "Se": [[2.281, 5.029, 4.89], [10.37, 5.692, 6.449], [8.116, 7.344, 3.819], [2.086, 10.708, 6.848], [5.28, 6.23, 5.301], [2.726, 0.015, 7.078], [2.785, 13.544, 11.239], [6.5, 13.597, 11.605], [9.074, 2.073, 12.051], [4.887, 2.009, 9.23], [9.505, 12.875, 13.724], [1.004, 2.08, 0.082], [8.473, 1.923, 8.881]], "Te": [[8.832, 4.926, 0.401], [12.031, 3.764, 2.368], [4.436, 5.101, 11.593], [6.463, 1.466, 5.479], [3.158, 1.325, 3.513], [7.759, 8.681, 7.595], [8.543, 1.839, 2.459], [9.625, 10.055, 12.217], [11.969, 2.976, 8.698], [3.501, 7.904, 9.821], [7.324, 11.725, 5.344], [1.037, 6.106, 13.684], [1.794, 10.131, 12.945], [12.662, 13.672, 12.02], [10.341, 12.46, 8.333], [11.001, 7.631, 12.045], [12.916, 9.198, 1.476], [2.726, 8.913, 3.193], [2.209, 4.023, 8.521], [5.339, 6.72, 1.556], [12.413, 13.458, 2.614], [10.505, 9.877, 4.955], [3.66, 12.364, 1.036], [6.844, 10.449, 1.48], [13.598, 7.752, 5.345], [0.067, 2.003, 4.996], [5.593, 10.186, 11.857]]}}, "structure_relaxed_by_dft": {"cubic_cell_side_angstrom": 13.958, "positions_angstrom": {"Ag": [[4.62, 12.17, 7.605], [12.233, 8.84, 7.231], [3.661, 4.705, 0.33], [7.775, 9.759, 10.103], [11.927, 11.63, 10.85], [7.437, 11.992, 8.154], [6.634, 7.517, 11.455], [13.363, 9.463, 12.212], [5.801, 9.644, 8.015], [10.462, 9.836, 9.035], [10.712, 0.41, 10.179], [12.264, 11.411, 5.697], [1.485, 0.188, 1.651], [12.749, 11.849, 0.036]], "Ge": [[9.15, 1.898, 6.513], [10.771, 13.848, 5.941], [0.784, 0.822, 10.457], [3.796, 2.704, 12.443], [11.435, 7.415, 9.41], [0.068, 10.579, 9.725], [4.688, 10.046, 4.221], [8.349, 8.542, 1.934], [4.562, 8.335, 6.187], [12.702, 1.142, 7.026], [2.869, 11.492, 3.118], [6.798, 1.931, 12.591], [3.498, 3.661, 2.837], [6.493, 2.231, 1.195], [5.404, 2.987, 7.089], [2.989, 2.53, 6.326], [12.388, 2.725, 0.25], [6.662, 3.661, 10.67], [9.809, 5.533, 9.172], [0.624, 13.868, 8.131], [12.043, 4.536, 12.604], [0.084, 9.95, 3.526], [5.393, 0.174, 2.141], [8.607, 4.802, 3.256], [6.773, 5.097, 7.168], [13.702, 6.46, 9.55], [7.45, 6.346, 9.268], [6.054, 4.231, 2.863], [1.142, 8.397, 9.03], [7.384, 7.211, 13.933], [1.024, 4.334, 1.654], [6.873, 0.274, 9.289], [9.749, 12.785, 2.719], [3.716, 8.384, 12.793], [0.22, 5.004, 11.526], [0.509, 12.512, 4.294], [10.349, 1.288, 0.38], [8.767, 4.309, 5.778], [2.039, 8.427, 6.672], [10.152, 10.272, 2.416], [2.162, 11.497, 10.718], [0.092, 11.543, 7.447], [1.736, 3.097, 10.921], [13.957, 4.813, 7.696], [11.427, 6.161, 0.594], [9.816, 4.38, 11.582], [10.539, 7.216, 4.411], [7.14, 12.456, 2.972], [13.933, 4.696, 5.04], [4.343, 10.709, 9.862]], "Se": [[2.496, 4.846, 4.805], [10.597, 5.732, 6.507], [8.032, 7.305, 4.032], [2.238, 10.843, 6.487], [5.293, 6.13, 5.554], [2.88, 0.241, 7.415], [2.725, 13.716, 11.347], [6.774, 13.675, 11.675], [9.327, 1.965, 12.198], [5.132, 2.056, 9.399], [9.777, 12.953, 0.22], [0.806, 2.293, 0.188], [8.751, 2.01, 8.927]], "Te": [[8.912, 5.057, 0.156], [12.112, 4.177, 2.46], [4.714, 5.135, 11.726], [6.723, 1.254, 5.625], [3.451, 1.084, 3.753], [8.186, 8.414, 7.7], [8.867, 1.877, 2.461], [9.726, 10.364, 11.953], [12.219, 3.1, 8.731], [3.583, 8.087, 9.988], [6.549, 11.53, 5.457], [1.18, 6.309, 13.619], [1.831, 10.332, 13.039], [12.763, 0.062, 12.014], [10.148, 12.503, 8.234], [11.126, 7.899, 12.028], [12.451, 9.359, 1.439], [2.272, 8.927, 2.396], [2.439, 4.169, 8.536], [5.351, 6.495, 1.621], [12.866, 13.469, 2.354], [10.154, 9.862, 5.048], [3.67, 12.691, 0.755], [6.142, 10.102, 1.888], [13.798, 7.828, 5.214], [0.274, 1.98, 5.108], [5.772, 10.254, 12.067]]}}, "run_times": ["melt and quench on the learned potential PET-MAD-S 1.6 (with VASP's single points, to correct its pressure), 6 runs (96 to 104 atoms): 5,100 to 8,414 s each on 4 vCPUs (AMD EPYC).", "r²SCAN+rVV10 relaxation in VASP, 6 runs (96 to 104 atoms): 728 to 2,753 s each on 16 vCPUs (AMD EPYC, Intel Xeon).", "r²SCAN response to a field in VASP, with no result, 3 runs: 94 to 131 s each on 16 vCPUs (AMD EPYC).", "r²SCAN+rVV10 elastic constants in VASP, 6 runs (96 to 104 atoms): 672 to 1,789 s each on 16 vCPUs (AMD EPYC).", "HSE06 levels in VASP, 4 runs (96 to 104 atoms): 207 to 352 s each on 16 vCPUs (AMD EPYC).", "r²SCAN optical spectrum in VASP, 4 runs (96 to 104 atoms): 402 to 673 s each on 16 vCPUs (AMD EPYC).", "r²SCAN response to a field in VASP (96 atoms): 4,185 s on 16 vCPUs (Intel Xeon).", "r²SCAN+rVV10 force constants in VASP (96 atoms): 852 s on 16 vCPUs (AMD EPYC)."]}